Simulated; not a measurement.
{"formula": "Sr3SnBi4", "space_group": "Pmn2_1", "property": "Bader charges", "method": {"name": "r²SCAN+rVV10, with Bader's analysis of the density", "program": "our DFT code", "known_error": "In our tests on over 100 crystals, our DFT code's and VASP's mean charges of an element differed by 0.01 e in the median, and by about 0.3 e at most, in perchlorates, where our DFT code's match a calculation with all the electrons."}, "notes": ["Sites are numbered by element in the order of the structure's list, and are given only where an element's atoms differ by 0.05 e or more.", "A Bader charge is not an oxidation state: in a salt it's usually smaller, and in an alloy it also counts how the atoms share the space.", "Our own script averages the atoms' charges, and gives any maximum of the density on a bond between two like atoms of a non-metal or metalloid to those atoms.", "Electrons between the atoms, as in an electride, count as an atom's unless the density has a maximum there.", "The values leave out spin–orbit coupling."], "structure": {"cell": {"a": 11.173, "b": 6.924, "c": 6.913}, "sites": [["Sr", "2a", 0, -0.006, 0], ["Sr", "4b", 0.2458, 0.3206, 0.2711], ["Sn", "2a", 0, 0.3859, 0.5822], ["Bi", "2a", 0, 0.4906, 0.007], ["Bi", "2a", 0, 0.9477, 0.5027], ["Bi", "4b", 0.2434, 0.8155, 0.28]], "relaxed_in": "r²SCAN+rVV10", "starting_structure": "a calculated one from the Alexandria database"}, "values": {"mean_charges_e": {"Sr": 1.34, "Sn": -0.4, "Bi": -0.9}, "charges_of_unlike_sites_e": {"Bi1": -1.07, "Bi2": -0.63, "Bi3": -0.96}, "mean_basin_volumes_Å3": {"Sr": 21.1, "Sn": 35.8, "Bi": 42.1}}, "ground_state": {"method": "r²SCAN+rVV10", "program": "our DFT code", "energy_above_hull_meV_per_atom": 103, "magnetic_order": "none"}, "run_times": {"this_property": ["Our DFT code, r²SCAN+rVV10 single point with Bader charges (16 atoms, 150 k-points): 51 s on 16 vCPUs (Intel Xeon)."]}}